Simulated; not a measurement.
{"formula": "Cu2GeS3", "space_group": "Imm2", "property": "point defect", "of": {"defect": "Cu vacancy"}, "method": {"name": "r²SCAN supercell at one k-point, searched from several starting structures in PBEsol, corrected for its size, and set against HSE06's band edges", "program": "VASP 6.6.1, with our DFT code for the band edges and the permittivity, and pydefect 0.10.1 for the correction", "known_error": "This sort of defect wasn't checked systematically, but donors' levels deeper than 0.1 eV were 0.4 eV from measured ones on average, and anion vacancies' 0.6 eV; formation energies were 0.5 eV off for Schottky and Frenkel pairs, nearly all in halides, and a like calculation of neutral oxygen vacancies was 0.8 eV off; those tests had no host whose gap r²SCAN closes."}, "notes": ["Charges from +1 to −1 were calculated, in a supercell of 54 atoms whose images lie 11.1 Å apart. There, at one mean-value k-point, away from Γ, VASP relaxed six defect structures with PBEsol, and then, with r²SCAN, the best at each charge that the defect held. A relaxation stops, often at its first step in the second functional, once it is predicted to gain under 4 meV more in the first or 8 meV in the second, and that gain is counted. One that runs out of steps may have up to 50 meV left. The size correction (after Kumagai and Oba) uses a static permittivity of 9.1 to 12.6 by axis, from our DFT code's perturbation theory with r²SCAN. That functional gives this crystal next to no gap, so the permittivity is a rough one, from a coarse k-mesh that avoids the points of high symmetry, and with the response to a field in HSE06.", "The remaining notes are on the crystal's structure and ground state.", "r²SCAN puts Cu's and Ag's filled d levels too high, so such a compound's gap is typically 0.6 to 1.1 eV too narrow, and can close."], "caution": "Some of these results are doubtful; see the notes after them.", "structure": {"cell": {"a": 3.748, "b": 11.105, "c": 5.277}, "sites": [["Cu", "4d", 0, 0.3334, 0], ["Ge", "2a", 0, 0, 0.0304], ["S", "2b", 0, 0.5, 0.2591], ["S", "4d", 0, 0.1678, 0.2562]], "relaxed_in": "r²SCAN", "starting_structure": "a calculated one from the Materials Project"}, "values": {"host_band_gap_eV": 0.65, "stable_charges": [0, -1], "transition_levels": [{"charges": "0/-1", "above_valence_band_eV": 0.04, "below_conduction_band_eV": 0.61, "kind": "shallow acceptor"}], "formation_energy_with_fermi_level_at_valence_band_top_eV": {"0": 0.72, "-1": 0.75}, "formation_energy_with_fermi_level_in_mid_gap_eV": 0.43, "growth_for_these_energies": {"favours_the_defect": "most", "chemical_potentials_from_elements_at_0_K_eV": {"Cu": -0.35}, "in_equilibrium_with": ["the phases into which the crystal would decompose, in its place", "elemental Ge", "solid GeS₂ from the Materials Project", "solid Cu₅Ge₂S₇ (structure by analogy)"]}}, "ground_state": {"method": "r²SCAN", "program": "our DFT code", "energy_above_hull_meV_per_atom": 11, "magnetic_order": "none"}, "notes_on_the_results": {"notes": ["Aligned by the mean electrostatic potential, HSE06's valence-band top lies 0.62 eV below r²SCAN's, and its conduction-band bottom 0.04 eV above r²SCAN's, whose bands overlap by 0.02 eV with the supercell's settings. Since its bands meet or nearly do, r²SCAN's edges needn't be the same states as HSE06's, so whatever rests on them is rough. Unless it is said below, a deep level stays put while those edges move, so its depth changes by that edge's shift.", "The level (0/−1) is shallow: no deeper state of its hole was found by a search that began in PBEsol, and a hydrogen-like model with a calculated band mass of 0.29 free-electron masses binds it by roughly 0.037 eV.", "At a charge of −1, its 4 nearest S (at first 2.27 to 2.30 Å away) move about 0.05 Å inwards.", "These energies put the crystal 11 meV per atom above its competing phases of other formulas, which is within the functional's error, so it is taken as level with them, which narrows the chemical potentials' range or fixes them.", "With so narrow a gap in r²SCAN the bands are far from parabolic, so the band mass is rough, and so is a shallow level's depth.", "Another form of this crystal is 2 meV per atom lower, so this one may be unstable to a distortion that this supercell can't hold."]}, "run_times": {"this_property": ["Our DFT code, r²SCAN single point (6 atoms, 72 k-points): 6 s on 4 vCPUs (AMD EPYC).", "Our DFT code, HSE06 single point with band energies, 2 runs (6 atoms, 135 k-points): 45 s (bands at 2 k-points) and 61 s (bands at 4 k-points) on 16 vCPUs (AMD EPYC).", "Our DFT code, HSE06 single point (6 atoms, 135 k-points): 24 s on 16 vCPUs (AMD EPYC).", "Our DFT code, r²SCAN single point with band energies (6 atoms, 243 k-points, bands at 4 k-points): 8 s on 4 vCPUs (AMD EPYC).", "Our DFT code, r²SCAN DFPT permittivity and Born charges with their ground state, stopped by an error (6 atoms, 72 k-points): 63 s on 16 vCPUs (AMD EPYC).", "Our DFT code, HSE06 DFPT permittivity and Born charges with their ground state (6 atoms, 72 k-points): 11 min on 16 vCPUs (AMD EPYC).", "Our DFT code, r²SCAN DFPT Γ-point phonons with their ground state (6 atoms, 72 k-points): 5.8 min on 4 vCPUs (AMD EPYC).", "pydefect, finite-size charge corrections, 5 runs: 2 s each on 4 vCPUs, summing to 10 s.", "Its runs, timed or not, include those on the perfect crystal, and any on an element, but not those behind its hull of competing phases."]}}